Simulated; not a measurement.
{"formula": "SnSe", "space_group": "Cmcm", "property": "self-trapping of a carrier as a small polaron", "of": {"carrier": "electron"}, "method": {"name": "r²SCAN+rVV10 supercell at one k-point, searched from several distortions in PBEsol, with the carrier's self-interaction avoided by taking its energy from an orbital of the distorted, neutral cell and its forces from a run with a twentieth of it", "program": "VASP 6.6.1, with our DFT code for the permittivities", "known_error": "In 34 cases in oxides and halides, of which only three were free holes, it agreed with measurement on whether a carrier traps itself."}, "notes": ["A starting distortion around a single atom was calculated for Sn, and for no other element.", "The values leave out spin–orbit coupling.", "The remaining notes are on the crystal's structure and ground state.", "A real form can lie above another if it is made at high pressure or temperature. DFT can also misrank two forms, as r²SCAN puts rutile above anatase, and hcp Co above bcc."], "caution": "Some of these results are doubtful; see the notes after them.", "values": {"trapping_energy_eV": 0.0}, "structure": {"cell": {"a": 4.249, "b": 11.787, "c": 4.224}, "sites": [["Sn", "4c", 0, 0.1252, 0.25], ["Se", "4c", 0, 0.3547, 0.25]], "relaxed_in": "r²SCAN+rVV10", "starting_structure": "a calculated one from the Materials Project"}, "ground_state": {"method": "r²SCAN+rVV10", "program": "our DFT code", "energy_above_hull_meV_per_atom": 20, "magnetic_order": "none"}, "notes_on_the_results": {"notes": ["By its imaginary polar vibration the perfect crystal would distort at 0 K, and these numbers are for the undistorted form.", "The supercell has 48 atoms, and its images lie 11.8 Å apart. In that cell, at one mean-value k-point, away from Γ, VASP relaxed three starting distortions with PBEsol, in which none bound the electron, and then the likeliest of them with r²SCAN+rVV10. In r²SCAN+rVV10, at that k-point, the undistorted cell's lowest empty orbital is 68% on Sn and 32% on Se, counting only what lies within spheres about the atoms, which would miss much of it if it is s-like.", "No self-trapped electron was found. From the likeliest starting structure it spread too far to count as localised in both functionals, even when the forces that it exerts on the atoms were artificially increased. So the trapping energy is given as 0. A large polaron, wider than the cell, isn't ruled out.", "The remaining notes are on the crystal's structure and ground state.", "The crystal lies 20 meV per atom above another structure of this formula, one from the Materials Project in space group Pnma.", "In r²SCAN+rVV10, a gap as narrow as this crystal's is often half the real one, or less."]}, "run_times": {"this_property": ["Our DFT code, r²SCAN single point, 2 runs (4 atoms): 4 s (120 k-points) and 7 s (420 k-points) on 4 vCPUs (AMD EPYC).", "Our DFT code, r²SCAN single point with band energies, 3 runs (4 atoms, 216 k-points): from 6 s (bands at 24 k-points) to 12 s (bands at 203 k-points) on 4 vCPUs (AMD EPYC), summing to 25 s.", "Our DFT code, r²SCAN DFPT Γ-point phonons, permittivity and Born charges with their ground state (4 atoms, 420 k-points, 990-point k-mesh for the density and further k-points of its own for the field's response): 77 s on 16 vCPUs (AMD EPYC)."]}}